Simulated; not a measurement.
{"formula": "BiPO4", "space_group": "P2_1/c", "property": "lattice thermal conductivity", "of": {"temperature_K": 600}, "method": {"name": "the phonons' Boltzmann equation with three-phonon, four-phonon and isotope scattering, and wave-like tunnelling between branches, on forces from r²SCAN", "program": "The DFT code, phono3py 4.13 and FourPhonon 1.3, with our own scripts for the force constants", "known_error": "In our tests near 300 K, some in PBEsol, crystals that were too anharmonic for this method or had imaginary modes came out at 0.3 to 4 times the measured value."}, "notes": ["The crystal is taken as perfectly ordered, and any mixing of its elements on one kind of site, as in a solid solution, would usually lower the conductivity, and greatly if their masses differ widely.", "Wavevectors q are in the reciprocal axes of the conventional cell.", "The vibrations are calculated without spin–orbit coupling, which can shift them with such heavy atoms.", "The remaining notes are on the crystal's structure and ground state.", "With spin–orbit coupling a gap in r²SCAN is usually too narrow, so it needn't be nearer the real one than the gap without."], "caution": "Some of these results are doubtful; see the notes after them.", "values": {"conductivity_W_per_m_K": null}, "structure": {"cell": {"a": 6.486, "b": 6.966, "c": 8.172, "beta": 126.43}, "sites": [["Bi", "4e", 0.1979, 0.1429, 0.2858], ["P", "4e", 0.315, 0.6623, 0.2018], ["O", "4e", 0.1418, 0.6577, 0.6233], ["O", "4e", 0.1814, 0.5067, 0.2393], ["O", "4e", 0.3542, 0.6014, 0.0376], ["O", "4e", 0.4072, 0.2042, 0.1155]], "relaxed_in": "r²SCAN", "starting_structure": "a calculated one from the Materials Project"}, "ground_state": {"method": "r²SCAN", "program": "dft", "energy_above_hull_meV_per_atom": 0, "magnetic_order": "none"}, "notes_on_the_results": {"notes": ["The conductivity isn't settled, since at 600 K the calculated widths of its phonons are on average 8.7% of their frequencies, and we trust this perturbation theory only up to 8%. The fitted force constants give no imaginary phonon.", "The solution itself came to 1.08 W/(m K), as a mean over directions. That and the figures below may be far off, and count as no values. In our tests, crystals that were too anharmonic mostly came out at 0.4 to 0.9 times their measured conductivities, but CuI at 4 times. The force constants were fitted to the forces in 70 randomly displaced supercells, with Born charges found by perturbation theory with r²SCAN.", "By direction, the solution came to 1.26 W/(m K) along a, 1.01 along b and 1.16 along c, and its principal values are 0.94, 1.01 and 1.29. The lowest lies 17° from the normal to a and b.", "The heat capacity is 2.94 MJ/(m³ K). In displacements as large as classical thermal motion's, the cubic forces are 18% of the harmonic ones. The strongest bonds set that figure, which says little of a loosely held atom. Over all the modes, most of which carry little heat, the phonons' widths are on average 8.7% of their frequencies. Four-phonon collisions make 26% of the scattering of those that carry the heat.", "Half of the heat is carried by phonons below 96 cm⁻¹, and nine tenths below 607, in a spectrum that reaches 1147 and whose widest gap runs from 633 to 912. Half is carried by free paths of over 0.70 nm, in modes that hold 5.2% of the heat capacity. Half is carried by phonons that are faster than 1.8 km/s, and half by those that live longer than 0.62 ps. These medians follow whichever modes still carry the heat, so more scattering can raise them.", "By frequency, in steps of 200 cm⁻¹ from zero, the shares of the heat are 64, 11, 13, 4, 2 and 5%. By branch, counted from the lowest at each wavevector, the first 6 carry 14, 17, 9, 1, 2 and 1%, and the other 66 together 56%.", "These are the 8 modes with the largest shares of the heat on this mesh of 245 wavevectors, each with its number of equivalent wavevectors, its frequency, speed and lifetime, and their joint share: branch 2 at q = (0, 1/7, 1/5), ×4, 29 cm⁻¹, 2.2 km/s, 8.7 ps, 3.2%; branch 1 at q = (0, 1/7, 0), ×2, 16 cm⁻¹, 2.4 km/s, 10 ps, 2.0%; branch 3 at q = (1/7, 0, −1/5), ×2, 45 cm⁻¹, 4.4 km/s, 2.3 ps, 2.0%; branch 3 at q = (1/7, 0, 0), ×2, 44 cm⁻¹, 4.3 km/s, 1.9 ps, 1.6%; branch 1 at q = (1/7, 0, −1/5), ×2, 25 cm⁻¹, 2.8 km/s, 4.6 ps, 1.6%; branch 1 at q = (0, 0, 1/5), ×2, 24 cm⁻¹, 2.3 km/s, 6.3 ps, 1.6%; branch 2 at q = (1/7, 1/7, −1/5), ×4, 32 cm⁻¹, 2.6 km/s, 3.1 ps, 1.5%; branch 3 at q = (0, 0, 1/5), ×2, 46 cm⁻¹, 3.9 km/s, 2.1 ps, 1.5%. The modes nearest Γ also stand for the longer waves that the mesh misses, so their shares, and those of the lowest frequencies, depend on the mesh. The four-phonon rates are sampled at random, so the lifetime and share of a mode that is scattered mostly that way can be far off.", "It would be 19% higher without four-phonon scattering, the same with one isotope of each element, and the same by relaxation times, which treat every collision as resisting the flow. Tunnelling between modes gives 54% of it, or 0.59 W/(m K), which is left out of the shares of the heat above. Our own correction for the longest sound waves, which phono3py's mesh samples poorly, gives 5% of the conductivity. In grains of 100 nm, whose walls scatter every phonon, it is 1.06 W/(m K), or 98% as much. Of the heat in those grains, tunnelling aside, half is carried below 107 cm⁻¹ and nine tenths below 610, and the lowest three branches carry 37%. With the bulk crystal's tunnelling, the conductivity within such a grain is 1.24 W/(m K) along a, 0.99 along b and 1.14 along c. Tunnelling isn't calculated again for the mean values without four-phonon scattering, with one isotope of each element and in grains, but is held at 0.59 W/(m K).", "By the fitted force constants, the lowest optical mode at Γ is 54 cm⁻¹, with 98% of its kinetic energy on Bi; and the lowest mode of the waves that double the cell, at q = (1/2, 1/2, 0), is 44 cm⁻¹, moving the atoms mostly along c, with 96% of its kinetic energy on Bi.", "At 600 K its phonons are strongly damped. Heat then also shifts their frequencies, which is left out, and can change the value by a third or more.", "A separate calculation of its harmonic spectrum, by frozen waves, found no imaginary mode at its own wavevectors.", "The remaining notes are on the crystal's structure and ground state.", "Without spin–orbit coupling, a wide gap in r²SCAN of an oxide of Bi is typically within about 10% of the measured edge of absorption."]}, "run_times": {"this_property": ["Drawing of randomly displaced supercells: 3 s on 4 vCPUs (Intel Xeon).", "r²SCAN single point, 72 runs: from 10 s (72 atoms, 4 k-points) to 49 s (120 atoms, 2×2×2 k-mesh) on 16 vCPUs (AMD EPYC), summing to 21 min.", "r²SCAN single point, 2 runs (96 atoms, 2 k-points): 22 to 23 s each on 4 vCPUs (AMD EPYC).", "r²SCAN DFPT permittivity and Born charges with their ground state (24 atoms, 36 k-points, further k-points of its own for the field's response): 30 s on 4 vCPUs (AMD EPYC).", "phono3py and FourPhonon, phonon Boltzmann transport with three-phonon scattering and randomly sampled four-phonon processes, after a fit of force constants to given forces (24 atoms, 245 three-phonon q-points): 7.6 min on 16 vCPUs (Intel Xeon).", "Together these used 7.7 vCPU-hours."]}}